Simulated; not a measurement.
{"formula": "Sr2CoTeO6", "space_group": "P2_1/c", "property": "lattice thermal conductivity", "of": {"temperature_K": 600}, "method": {"name": "the phonons' Boltzmann equation with three-phonon, four-phonon and isotope scattering but none by spins, and wave-like tunnelling between branches, on forces from r²SCAN+U", "program": "The DFT code, phono3py 4.13 and FourPhonon 1.3, with our own scripts for the force constants", "known_error": "In our test of r²SCAN near 300 K on 7 crystals with such strongly damped phonons, it was typically a factor of 1.4 from the measured value, and mostly too low. None of those was a metal or a magnet, or held hydrogen."}, "notes": ["Those differ slightly, which adds to the error of any difference between the runs, and can by itself fail a check.", "The crystal is taken as perfectly ordered, and any mixing of its elements on one kind of site, as in a solid solution, would usually lower the conductivity, and greatly if their masses differ widely.", "The conductivity is a mean over directions, for the perfect lattice as it is at 0 K, whether or not that survives to this temperature.", "The force constants were fitted to the forces in 36 randomly displaced supercells, with Born charges found by perturbation theory with PBEsol+U, on the crystal as relaxed in that, with a U of 3.32 eV on Co.", "The strongest bonds set the cubic forces' share, which says little of a loosely held atom.", "The carriers' medians are weighted by the heat that each mode carries, and that of the free path needn't be the product of the other two. These medians follow whichever modes still carry the heat, so more scattering can raise them.", "Branches are counted from the lowest at each wavevector.", "The phonons' mesh has 315 wavevectors, and a listed mode's share of the heat is that of all its equivalent wavevectors together. The modes nearest Γ also stand for the longer waves that the mesh misses, so their shares, and those of the lowest frequencies, depend on the mesh. The four-phonon rates are sampled at random, so the lifetime and share of a mode that is scattered mostly that way can be far off.", "Tunnelling between branches is in the conductivity, and is left out of the shares of the heat and of the medians.", "The grains' walls are taken to scatter every phonon. The values by axis within one grain have the bulk crystal's tunnelling.", "An element's sites are numbered in the order in which the structure lists them.", "The heat capacity and the diffusivity too are the vibrations' alone.", "Wavevectors q are in the reciprocal axes of the conventional cell.", "The values leave out spin–orbit coupling.", "The remaining notes are on the crystal's structure and ground state.", "In our tests on oxides, the gap in r²SCAN with a U missed measured ones by 0.5 eV on average, and was about as often too wide as too narrow.", "r²SCAN+U can choose the wrong magnetic order, or give one to a crystal that really has none."], "caution": "Some of these results are doubtful; see the notes after them.", "values": {"conductivity_W_per_m_K": 1.6, "conductivity_by_axis_W_per_m_K": {"a": 1.6, "b": 1.6, "c": 1.6}, "principal_conductivities_W_per_m_K": [1.5, 1.6, 1.6], "isotopically_pure_conductivity_W_per_m_K": 1.6, "conductivity_in_100_nm_grains_W_per_m_K": 1.5, "conductivity_by_axis_within_one_100_nm_grain_W_per_m_K": {"a": 1.5, "b": 1.5, "c": 1.4}, "frequency_below_which_heat_is_carried_in_100_nm_grains_cm-1": {"50%": 69, "90%": 589}, "percent_of_heat_by_the_lowest_three_branches_in_100_nm_grains": 59, "lattice_thermal_diffusivity_mm2_per_s": 0.51, "isochoric_heat_capacity_MJ_per_m3_K": 3.08, "heat_carriers": {"median_free_path_nm": 4.9, "median_speed_km_per_s": 2.7, "median_lifetime_ps": 1.7, "percent_of_heat_capacity_that_carries_half_the_heat": 0.93}, "frequency_below_which_heat_is_carried_cm-1": {"50%": 63, "90%": 583}, "percent_of_heat_by_frequency_cm-1": {"0 to 100": 68, "100 to 200": 12, "200 to 300": 5, "300 to 400": 1, "400 to 500": 2, "500 to 600": 5, "600 to 700": 7}, "percent_of_heat_by_branch": {"1": 19, "2": 27, "3": 16, "4": 2, "5": 2, "6": 1, "7 to 60": 32}, "modes_that_carry_the_most_heat": [{"branch": 3, "at": "q = (1/7, 0, −1/5)", "equivalent_wavevectors": 2, "frequency_cm-1": 54, "speed_km_per_s": 5.9, "lifetime_ps": 5.7, "percent_of_heat": 4.2}, {"branch": 3, "at": "q = (0, 1/9, 0)", "equivalent_wavevectors": 2, "frequency_cm-1": 40, "speed_km_per_s": 5.8, "lifetime_ps": 5.8, "percent_of_heat": 2.8}, {"branch": 2, "at": "q = (1/7, 1/9, −1/5)", "equivalent_wavevectors": 4, "frequency_cm-1": 37, "speed_km_per_s": 3.3, "lifetime_ps": 6.6, "percent_of_heat": 2.4}, {"branch": 2, "at": "q = (0, 1/9, 0)", "equivalent_wavevectors": 2, "frequency_cm-1": 23, "speed_km_per_s": 3.4, "lifetime_ps": 14, "percent_of_heat": 2.3}, {"branch": 2, "at": "q = (0, 0, 1/5)", "equivalent_wavevectors": 2, "frequency_cm-1": 29, "speed_km_per_s": 3.4, "lifetime_ps": 9.7, "percent_of_heat": 2.3}, {"branch": 2, "at": "q = (1/7, 0, −1/5)", "equivalent_wavevectors": 2, "frequency_cm-1": 29, "speed_km_per_s": 3.5, "lifetime_ps": 7.7, "percent_of_heat": 2.0}, {"branch": 3, "at": "q = (1/7, 0, 0)", "equivalent_wavevectors": 2, "frequency_cm-1": 64, "speed_km_per_s": 5.6, "lifetime_ps": 3.1, "percent_of_heat": 1.9}, {"branch": 2, "at": "q = (0, 1/9, 1/5)", "equivalent_wavevectors": 4, "frequency_cm-1": 34, "speed_km_per_s": 3.2, "lifetime_ps": 6.0, "percent_of_heat": 1.9}], "heat_capacity_weighted_anharmonic_linewidth_percent_of_frequency": 6.7, "cubic_forces_at_classical_thermal_displacements_percent_of_harmonic": 22, "four_phonon_percent_of_heat_carrying_phonons_scattering": 23, "tunnelling_percent_of_conductivity": 34}, "structure": {"cell": {"a": 5.654, "b": 5.622, "c": 9.744, "beta": 125.37}, "sites": [["Sr", "4e", 0.2533, 0.0151, 0.7503], ["Co", "2a", 0, 0, 0], ["Te", "2d", 0.5, 0, 0.5], ["O", "4e", 0.2047, 0.0064, 0.261], ["O", "4e", 0.269, 0.7174, 0.0293], ["O", "4e", 0.3143, 0.2374, 0.0295]], "relaxed_in": "r²SCAN+U (U = 2.3 eV on Co)", "starting_structure": "a calculated one from the Materials Project"}, "ground_state": {"method": "r²SCAN+U", "program": "dft", "energy_above_hull_meV_per_atom": 0, "magnetic_order": "antiferromagnetic"}, "notes_on_the_results": {"notes": ["The direction of the lowest principal value lies 11° from the normal to a and b.", "The forces are those of the antiferromagnetic state that was calculated, at 0 K. Its spins or orbitals then have less symmetry than the crystal, so the fit averages the force constants over their domains, and misses the harmonic forces by 0.6%. Heat that the spins carry is left out, and so is their scattering of phonons. That scattering would lower the lattice's part, above all where the spins are disordered. In our test at 300 K, MnF₂, MnO and MnTe, and NiO and Fe₂O₃ with a U, came out at 0.7 to 1.4 times their measured conductivities, but Cr₂O₃ at 3.4 times.", "The conductivity would be 23% higher without four-phonon scattering, and unchanged in the relaxation-time approximation.", "Our own correction for the longest sound waves, which phono3py's mesh samples poorly, gives 10% of the conductivity.", "Tunnelling isn't calculated again for the mean values without four-phonon scattering, with one isotope of each element and in grains, but is held at 0.53 W/(m K).", "By the fitted force constants, the lowest optical mode at Γ is 70 cm⁻¹, with 56% of its kinetic energy on Sr and 44% on O (22% on O2 and 21% on O3); and the lowest mode of the waves that double the cell, at q = (0, 0, 1/2), is 59 cm⁻¹, moving the atoms mostly along b, with 52% of its kinetic energy on Sr, 28% on O (13% on O2 and 13% on O3) and 13% on Te.", "At 600 K its phonons are strongly damped. Heat then also shifts their frequencies, which is left out, and can change the value by a third or more.", "A separate calculation of its harmonic spectrum, by frozen waves, found no imaginary mode at its own wavevectors."]}, "run_times": {"this_property": ["Drawing of randomly displaced supercells: 3 s on 4 vCPUs (AMD EPYC).", "r²SCAN+U single point, 38 runs (spin-polarised): from 88 s (160 atoms, 2 k-points) to 14 min (200 atoms, 2 k-points) on 16 vCPUs (AMD EPYC), summing to 3.1 h.", "r²SCAN+U single point, with its SCF unconverged, 2 runs (160 atoms, 4 k-points, spin-polarised): 41 min each on 16 vCPUs (AMD EPYC).", "r²SCAN+U single point, 2 runs (160 atoms, 4 k-points, spin-polarised): 59 min to 2.1 h each on 32 vCPUs.", "PBEsol+U single point, 3 runs (40 atoms, spin-polarised): from 13 s (16 k-points) to 40 s (90 k-points) on 16 vCPUs (AMD EPYC), summing to 77 s.", "PBEsol+U search for the lowest filling of the orbitals (40 atoms, 8 k-points, spin-polarised, light settings): 7.6 min on 4 vCPUs (AMD EPYC).", "PBEsol+U relaxation (40 atoms, 16 k-points, spin-polarised, 5 steps): 27 s on 16 vCPUs (AMD EPYC).", "PBEsol+U single point with band energies, 2 runs (40 atoms, 90 k-points, spin-polarised): 43 s (bands at 15 k-points) and 85 s (bands at 88 k-points) on 16 vCPUs (AMD EPYC).", "PBEsol+U DFPT permittivity and Born charges with their ground state (40 atoms, 36 k-points, 4×4×4 k-mesh for the field's response in a reduced basis, spin-polarised): 17 min on 16 vCPUs (AMD EPYC).", "phono3py and FourPhonon, phonon Boltzmann transport with three-phonon scattering and randomly sampled four-phonon processes, after a fit of force constants to given forces (20 atoms, 315 three-phonon q-points): 8.1 min on 16 vCPUs (AMD EPYC).", "Together these used 177 vCPU-hours."]}}